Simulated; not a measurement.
{"formula": "Mo2Ir5Pd", "space_group": "Amm2", "property": "optical response and colour of a metal", "method": {"name": "r²SCAN", "program": "dft", "known_error": "In our tests on 21 metals, its reflectance near 633 nm missed the measured one by 4 percentage points in the median, but by 19 to 28 in copper, TiN and AuAl₂, and in an earlier test by 38 in VN."}, "notes": ["The spectrum is that of independent particles, without local fields or spin–orbit coupling. The free electrons' damping isn't calculated, but taken as 0.1 eV. The transitions between bands are smeared by 0.1 eV, and their lifetimes, which would smooth peaks and dips, are left out.", "A reflectance is a flat surface's at normal incidence, and the colour is that of its mirror reflection in daylight. They and ε are means over polarisations. The film is free-standing and has that mean ε, and the sunlight is AM1.5G. The sphere is far smaller than the wavelength, and a value for a range is a mean over photon energy. The dip is the lowest clear local minimum from 390 to 750 nm, and its place is only rough.", "The lowest plasmon is taken as the first energy at which ε₁ rises through zero with an ε₂ under 2, or under 5 if that zero is sharp."], "structure": {"cell": {"a": 4.392, "b": 5.521, "c": 9.535}, "sites": [["Mo", "2a", 0, 0, 0], ["Mo", "2b", 0.5, 0, 0.3294], ["Ir", "2a", 0, 0, 0.5006], ["Ir", "4d", 0, 0.2491, 0.2498], ["Ir", "4e", 0.5, 0.2467, 0.5802], ["Pd", "2b", 0.5, 0, 0.833]], "relaxed_in": "r²SCAN", "starting_structure": "a calculated one from the Open Quantum Materials Database"}, "values": {"unscreened_plasma_energy_of_free_electrons_eV": 4.21, "least_unscreened_plasma_energy_over_polarisations_eV": 3.63, "polarisation_of_plasmon_and_onset": "along c", "lowest_plasmon_eV": null, "interband_onset_eV": null, "reflectance_percent": {"450 nm": 64, "550 nm": 62, "633 nm": 62, "650 nm": 62}, "permittivity_at_633_nm": {"ε1": 10, "ε2": 43}, "dip_in_reflectance": {"wavelength_nm": 690, "reflectance_percent": 61}, "interband_ε2": {"0.5 eV": 133, "0.75 eV": 72, "1 eV": 51, "1.25 eV": 42, "1.5 eV": 43, "2 eV": 43, "3 eV": 38, "5 eV": 11}, "colour_CIELAB": {"L*": 83, "a*": 1, "b*": -1, "C*": 1}, "sunlight_absorbed_by_an_opaque_piece_percent": 35, "daylight_through_a_10_nm_film_percent": 9, "width_of_hyperbolic_range_eV": 0.0, "absorption_of_a_small_sphere_in_water_um2_per_um3": {"400 to 700 nm": 6.3, "700 to 1350 nm": 3.1}, "mean_interband_ε2_from_800_to_2500_nm": 61}, "ground_state": {"method": "r²SCAN", "program": "dft", "energy_above_hull_meV_per_atom": 70, "magnetic_order": "none"}, "notes_on_the_results": {"notes": ["The free electrons' plasma energy is 4.21 eV (3.6 along a, 4.3 along b and 4.7 along c). The plasmon is given for light polarised along c, where the crystal conducts best. That polarisation's ε₁ first rises through zero at 1.26 eV, but with an ε₂ of 42 that is too damped to count as a plasmon. That polarisation has no plasmon up to 24 eV.", "For light polarised along c, the ε₂ of the transitions between bands is already over 1 at 0.3 eV, the lowest energy that is looked at, so no onset is given.", "At 633 nm, depending on the polarisation, it reflects 66% along a, 60% along b and 61% along c, a contrast of 6 points.", "The absorption of a small sphere of it in water has no strong, clear peak between 0.5 and 5 eV, but rises to 37 μm² per μm³ by 5 eV. The sphere's plasmon needs ε₁ near −3.5 and a small ε₂.", "From 2.27 eV to 3.04 eV, ε₁ is negative for one polarisation and positive for another, and that is the widest of several such stretches. But to count as hyperbolic it has to be larger in size than ε₂ in both, and no such range is 0.05 eV wide. Within that stretch it comes nearest at 2.56 eV, where ε is −9.3 + 43i along a, 8.2 + 37i along b and 7.7 + 36i along c."]}, "run_times": {"this_property": ["r²SCAN single point with independent-particle optics (8 atoms, 480 k-points, 120-point k-mesh for the optics, 143 bands, k·p interpolation between the k-points): 1.9 min on 4 vCPUs (Intel Xeon)."]}}